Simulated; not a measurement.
{"formula": "TiPH", "space_group": "P-6m2", "property": "relaxed structure and formation energy", "method": {"name": "r²SCAN", "program": "dft", "known_error": "On compounds other than oxides and halides in our tests, it missed measured formation enthalpies by 0.06 eV per atom and volumes by 1.6% on average. Its competing phases and elements may have used any of our builds. Put on one zero, their energies agreed within 0.13 meV per atom in nine of ten, but about one magnetic run in fifty ended in another state."}, "notes": ["A learned potential took the relaxation's first steps, and DFT finished it. No distortion of lower symmetry was looked for, except any that an order of spins or orbitals brings, so the crystal may be unstable against one.", "The hull is built from a list of measured and predicted phases of these elements, in the same method. Most of those were relaxed by a learned potential and then loosely by DFT, which in a few left the potential's cell as it was.", "In our tests the cohesive energies of 22 transition metals missed by 0.4 eV per atom on average, and a compound carries its elements' errors in proportion.", "The states at the Fermi level are averaged over about 0.1 eV.", "The formation energy leaves out zero-point energy, which matters with so much hydrogen.", "The formation energy is relative to ω-Ti (lower in r²SCAN than its usual form), black P (measured enthalpies usually start from red P or else from white P, which lies higher) and H₂ molecules.", "Our list of phases has no other structure of this formula, so none was compared."], "structure": {"cell": {"a": 3.34, "c": 3.309}, "sites": [["Ti", "1a", 0, 0, 0], ["P", "1d", "1/3", "2/3", 0.5], ["H", "1e", "2/3", "1/3", 0]], "relaxed_in": "r²SCAN", "before_relaxation": {"source": "a calculated one from the Alexandria database", "space_group": "P-6m2", "cell": {"a": 3.342, "c": 3.303}, "sites": [["Ti", "1a", 0, 0, 0], ["P", "1d", "1/3", "2/3", 0.5], ["H", "1e", "2/3", "1/3", 0]]}}, "values": {"formation_energy_eV_per_atom": -0.892, "energy_above_hull_meV_per_atom": 0, "cohesive_energy_eV_per_atom": 4.36, "band_gap_eV": 0.0, "states_at_fermi_level_per_eV_per_atom": 0.04, "unenhanced_sommerfeld_coefficient_mJ_per_K2_per_mol_of_atoms": 0.1, "density_g_per_cm3": 4.15, "volume_Å3_per_atom": 10.65, "magnetic_order": "none", "dimensions_of_bonding": 3, "is_polar": false, "nearest_neighbours_Å": {"Ti–H": 1.93, "Ti–P": 2.54}, "neighbours": {"Ti": "3 H at 1.93 Å and 6 P at 2.54 Å", "P": "6 Ti at 2.54 Å", "H": "3 Ti at 1.93 Å"}, "shortest_distances_of_other_pairs_Å": {"Ti–Ti": 3.31}, "lowest_mixture_of_other_formulas": [{"formula": "TiP", "space_group": "P6_3/mmc", "share_of_atoms": 0.667, "formation_energy_eV_per_atom": -1.314, "structure_is_from": "the Materials Project"}, {"formula": "H2", "share_of_atoms": 0.333}], "energy_above_that_mixture_meV_per_atom": -16}, "notes_on_the_results": {"notes": ["Through its 6 P and 3 H, Ti shares faces with 8 Ti, and corners with 12 Ti.", "The relaxed crystal is itself among the listed phases, one from Alexandria.", "No lower state came from starting with parallel spins.", "It has no gap, as the valence and conduction bands overlap, by at least 0.53 eV."]}, "run_times": {"relaxation_and_ground_state": ["The learned potential PET-MAD, first guess at the structure, which DFT may not use (3 atoms): 15 s on 4 vCPUs (AMD EPYC).", "r²SCAN single point, 4 runs (3 atoms): from 4 s (11×11×11 k-mesh, light settings) to 7 s (11×11×11 k-mesh, spin-polarised, light settings) on 4 vCPUs (Intel Xeon), summing to 22 s.", "r²SCAN relaxation, 2 runs (3 atoms): 9 s (11×11×11 k-mesh, 5 steps) and 17 s (20×20×20 k-mesh, 4 steps) on 4 vCPUs (Intel Xeon).", "r²SCAN single point with band energies, 4 runs (3 atoms, 12×12×12 k-mesh): from 7 s (bands at 492 k-points) to 21 s (bands at 1,471 k-points) on 4 vCPUs (Intel Xeon), summing to 43 s.", "Together these used 7.1 vCPU-minutes."]}}